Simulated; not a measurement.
{"formula": "Ti3SnO8", "space_group": "Immm", "property": "point defect", "of": {"defect": "Ti vacancy", "site": ["Ti", "2a", 0, 0, 0]}, "method": {"name": "HSE06 supercell at one k-point, with the atoms held where r²SCAN left them after a search in PBEsol, and corrected for its size", "program": "VASP 6.6.1, with our DFT code for the band gap and the permittivities, and pydefect 0.10.1 for the correction", "known_error": "This sort of defect wasn't checked systematically, but donors' levels deeper than 0.1 eV were 0.3 eV from measured ones on average, and anion vacancies' 0.5 eV."}, "notes": ["VASP then ran HSE06 on seven of the defect's structures and on the perfect cell, with the atoms held. Those are the states that were stable in r²SCAN or might become so, and the hybrid hasn't tested any other charge. The valence-band top is the perfect cell's highest level, moved by r²SCAN's step from its k-point to the true top, and the gap of 3.4 eV is HSE06's by our DFT code. These values leave out spin–orbit coupling, which hardly changes the ground state's gap.", "At a charge of −2 or above, the vacancy's holes can bond the anions around it in many ways. So further starting structures brought those anions together, or moved one towards the empty site. The most promising new structures, if any, were also relaxed in r²SCAN, and count where it finds them clearly lower. A still lower one isn't ruled out.", "Only the nearest neighbours are listed, so longer bonds may be left out.", "In such a compound of Ti, HSE06's gap may be too wide as well as too narrow, and the levels' depths err with it.", "The remaining notes are on the crystal's structure and ground state.", "Another structure of this formula, one from Alexandria in space group P2, lies 14 meV per atom below the crystal.", "The gap in r²SCAN is typically 20 to 30% too narrow, by our tests."], "caution": "Some of these results are doubtful; see the notes after them.", "values": {"host_band_gap_eV": 3.38, "stable_charges": null, "transition_levels": [{"charges": "+1/-1", "above_valence_band_eV": null, "below_conduction_band_eV": null}, {"charges": "-1/-4", "above_valence_band_eV": 1.18, "below_conduction_band_eV": 2.2}]}, "structure": {"cell": {"a": 6.032, "b": 6.565, "c": 6.568}, "sites": [["Ti", "2a", 0, 0, 0], ["Ti", "4f", 0.2513, 0.5, 0], ["Sn", "2b", 0, 0.5, 0.5], ["O", "4i", 0, 0, 0.3072], ["O", "4j", 0.5, 0, 0.3105], ["O", "8n", 0.2384, 0.1997, 0]], "relaxed_in": "r²SCAN", "starting_structure": "an ordered model of a disordered alloy, made by putting other elements into a structure from the Materials Project or the Crystallography Open Database and relaxing it with the learned potential PET-OMat"}, "ground_state": {"method": "r²SCAN", "program": "our DFT code", "energy_above_hull_meV_per_atom": 37, "magnetic_order": "none"}, "notes_on_the_results": {"notes": ["By its imaginary polar vibration the perfect crystal would distort at 0 K, and these numbers are for the undistorted form.", "Charges from +2 to −4 were calculated, in a supercell of 96 atoms whose images lie 11.1 Å apart. There, at one mean-value k-point, away from Γ, VASP relaxed 48 defect structures with PBEsol, and then, with r²SCAN, the best at each charge that the defect held. A relaxation stops, often at its first step in the second functional, once it is predicted to gain under 4 meV more in the first or 8 meV in the second, and that gain is counted. One that runs out of steps may have up to 50 meV left. The size correction (after Kumagai and Oba) uses a static permittivity taken as 162 to over 200 by axis. In our DFT code's perturbation theory with r²SCAN a polar vibration is imaginary, at 58i cm⁻¹, so the crystal has no static permittivity of its own, and that vibration is taken as real and very soft. Of two sites it is on the one that is lowest at a charge of −4, by 0.26 eV in PBEsol. Its other charges were started only there, and on another site its levels may differ.", "At a charge of 0 its lowest structure was run only without spin, between two states that have spin. So a lower state there may have been missed, and the level that skips it isn't settled.", "A hybrid can put a charge's structures and spins in another order than r²SCAN does, and tends to favour bonds between anions. So any other one that r²SCAN had relaxed was to be repeated too, if by r²SCAN's differences of energy it would come within 0.2 eV of being stable in HSE06, or within 0.8 eV where it has more such bonds than r²SCAN's choice. That added two runs, at a charge of +2 and 0. For the charge of +2, a state with one more such bond lies 0.15 eV below the first one that HSE06 ran, and takes its place. r²SCAN had put it 0.13 eV above its own choice. For the charge of 0, a state with one more such bond and no unpaired electron lies 0.07 eV below the first one that HSE06 ran, and takes its place. r²SCAN had put it 0.06 eV above its own choice.", "As the Fermi level rises through the gap, the defect's charge seems to go from +1 to −1, then −4. (+1/−1) isn't settled, and came out 1.10 eV above the valence-band top and 2.28 eV below the conduction-band bottom. It takes more than one electron at once (negative U), and there the charge 0 lies 0.15 eV higher. (−1/−4) lies 1.18 eV above the valence-band top and 2.20 eV below the conduction-band bottom. It takes more than one electron at once (negative U), and there the charge −2 lies 0.42 eV higher and −3 lies 0.50 eV higher.", "Counting from the valence-band top, the study from r²SCAN's energies, in the same gap, has (+1/−4) at 1.02 eV.", "At a charge of −4, its 6 nearest O (at first 1.95 to 2.02 Å away) move about 0.15 Å outwards. At a charge of −1, with one unpaired electron and 90% of the atoms' spin on two O, one O atom nearby moves 1.2 Å, and then has 1 O at 1.33 Å. At a charge of +1, with one unpaired electron and 91% of the atoms' spin on three O, one O atom nearby moves 1.7 Å, into the empty site, and then has 2 O at 1.36 Å.", "At a charge of +1, HSE06 leaves a force of 1.4 eV/Å, net of any in the perfect cell, on an atom, so that state might gain up to some tenths of an eV by relaxing."]}, "run_times": {"this_property": ["Our DFT code, r²SCAN single point (12 atoms, 4×4×4 k-mesh): 6 s on 4 vCPUs (AMD EPYC).", "Our DFT code, HSE06 single point (12 atoms, 4×4×4 k-mesh): 13 s on 16 vCPUs (AMD EPYC).", "Our DFT code, r²SCAN single point with band energies (12 atoms, 192 k-points, bands at 4 k-points): 7 s on 4 vCPUs (AMD EPYC).", "Our DFT code, r²SCAN DFPT Γ-point phonons, permittivity and Born charges with their ground state (12 atoms, 108 k-points, further k-points of its own for the field's response): 26 s on 16 vCPUs (AMD EPYC).", "pydefect, finite-size charge corrections, 52 runs: 2 to 4 s each on 4 vCPUs, summing to 2.1 min.", "Its runs, timed or not, include those on the perfect crystal, and the semilocal search for the defect's structures."]}}